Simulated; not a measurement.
{"molecule": "GaH3", "what": "The cross section and rate for the ionisation of gallium trihydride by electrons, with its polarisability, in the gas", "formula": "H3Ga", "about": "Each species is calculated as one molecule in vacuum, in its lowest form found. Molecules are chosen to fill series, and some have never been made.", "series": ["The ions of MH3, in the gas", "The ions of GaH2X, in the gas", "The ions of GaX3, in the gas", "The ions of GaHₙ, in the gas", "The ions of GaH₃₋ₙMeₙ, in the gas", "The ions of GaH₃₋ₙEtₙ, in the gas", "The ions of GaH₃₋ₙFₙ, in the gas", "The ions of GaH₃₋ₙClₙ, in the gas", "The ions of GaH₃₋ₙBrₙ, in the gas", "The ions of GaH₃₋ₙIₙ, in the gas", "The ions of GaH₃₋ₙ(NH2)ₙ, in the gas", "The ions of GaH₃₋ₙ(NHMe)ₙ, in the gas", "The ions of GaH₃₋ₙ(NMe2)ₙ, in the gas", "The ions of GaH₃₋ₙ(NEtMe)ₙ, in the gas", "The ions of GaH₃₋ₙ(NEt2)ₙ, in the gas", "The ions of GaH₃₋ₙ(OH)ₙ, in the gas", "The ions of GaH₃₋ₙ(OMe)ₙ, in the gas", "The ions of GaH₃₋ₙ(OEt)ₙ, in the gas", "The ions of GaH₃₋ₙ(OiPr)ₙ, in the gas", "The ions of GaH₃₋ₙ(SMe)ₙ, in the gas"], "method": {"structure": "The lowest form found of the neutral, a singlet, from starts that the learned potential OrbMol-v2 proposed. It was relaxed in ωB97X-D3(BJ), in PySCF.", "cross_section": "The binary-encounter-Bethe (BEB) model of Kim and Rudd (Phys. Rev. A 50, 3954), a formula with no fitted constant, on the binding and kinetic energies of Hartree–Fock orbitals from PySCF 2.15.1. Those are in def2-TZVP. The level with the largest share (100%) of the orbital that ωB97X-D3(BJ)'s ion lacks is moved to ωB97M-V's vertical ionisation energy, as is any that lies above that, and the others keep Hartree–Fock's energies, which are often too deep. The rates depend strongly on those levels, so they're rougher than the peak. It's the total over all the ions that a collision gives, but leaves out excitation followed by autoionisation. Orbitals of like energies are listed together. Atoms beyond Ne have that basis uncontracted, and SBKJC core potentials, after Huo and Kim (Chem. Phys. Lett. 319, 576). Ionisation from those cores is left out.", "on_G₀W₀'s_levels": "The same sum, on ωB97X-D3(BJ)'s orbitals in that basis, with their binding energies from PySCF's G₀W₀ (density-fitted, by analytic continuation), and with no level moved. Each estimates a band of the photoelectron spectrum, without spin–orbit coupling, though beyond about 20 eV a real band often breaks up into satellites. Levels that DFT puts deeper than 40 eV only keep DFT's energies, and are marked so. A level's make-up is Löwdin's, in the free atoms' orbitals.", "dipole_and_polarisability": "ωB97M-V without its VV10 term, in PySCF, with all electrons in x2c-TZVPPall and diffuse functions. The polarisability is the electronic part alone, from the dipole in small static fields."}, "checks_against_measurements": ["On 13 measured peak cross sections of main-group molecules (etchants, CO2 and halides of Si, Ga, Ge and Sn), BEB on Hartree–Fock's levels is off by a mean of 1.54 Å² (20.6%), and it misses the limits that were set beforehand (20% in values, 50% in their differences, and 85% of those with the right sign). Its mean signed error is -9.8%, and its largest is 3.71 Å². Its differences between related molecules are 38% off, and 10 of the 11 that are clearly not zero have the right sign. On those 13, BEB on G₀W₀'s levels is off by 22.7%, and misses the limits too. On 7 more (alcohols, oxides of nitrogen and C2H2), which are too few to judge, the two are off by 12.5% and 20.6%, or 16.1% and 19.5% with a rough value for SiMe4.", "The rates, and the cross sections away from the peak, aren't checked.", "On 240 measured photoelectron bands up to 20 eV, of 50 small closed-shell molecules with no metal (matched in order), G₀W₀ is off by a mean of 0.24 eV (1.6%) and at most 1.0 eV, which passes the limit of 3% that was set beforehand. On 58 measured first bands of closed shells, many with heavy atoms, G₀W₀ is off by a mean of 0.15 eV (1.3%) and at most 0.5 eV, which passes the limit of 3% that was set beforehand. Radicals' aren't checked.", "On 16 measured polarisabilities (of hydrides, halides, three metallocenes and OsO4), ωB97M-V is off by a mean of 0.31 Å³ (3.6%), which passes the limit of 6% that was set beforehand, as do its trends. It had no case like this one, so this counts as unchecked."], "vertical_ionisation_energy_eV": {"ωB97M-V": 11.28, "PBE0-D3(BJ)": 11.09, "r²SCAN-D4": 11.03, "B2GP-PLYP-D3(BJ)": 11.21, "CCSD(T)": 11.32}, "Hartree–Fock_orbitals_[binding_eV,kinetic_eV,electrons]": [[11.7, 20.8, 4, "moved to the ionisation energy"], [16.5, 16.9, 2], [31.9, 351.1, 10], [123.1, 166.8, 6], [179.1, 88.6, 2]], "BEB_cross_section_Å²": {"12 eV": 0.175, "15 eV": 0.919, "20 eV": 2.06, "30 eV": 3.44, "50 eV": 4.39, "70 eV": 4.5, "100 eV": 4.3, "200 eV": 3.42, "500 eV": 2.14, "1000 eV": 1.37}, "its_peak": {"eV": 66, "Å²": 4.51}, "BEB_rate_coefficient_for_Maxwellian_electrons_m³_per_s": {"kT = 2 eV": {"value": 1.2e-16, "with_the_methods'_highest_and_lowest_ionisation_energies": [1.2e-16, 1.5e-16]}, "kT = 3 eV": {"value": 1.1e-15, "with_the_methods'_highest_and_lowest_ionisation_energies": [1.1e-15, 1.2e-15]}, "kT = 5 eV": {"value": 7.2e-15, "with_the_methods'_highest_and_lowest_ionisation_energies": [7.1e-15, 7.8e-15]}, "kT = 10 eV": {"value": 3.5e-14, "with_the_methods'_highest_and_lowest_ionisation_energies": [3.5e-14, 3.7e-14]}}, "on_G₀W₀'s_levels": {"G₀W₀_levels_[binding_eV,kinetic_eV,electrons,make-up]": [[11.4, 23.0, 4, "62% H 1s, 34% Ga 4p"], [15.8, 18.9, 2, "53% Ga 4s, 45% H 1s"], [26.6, 352.5, 10, "99% Ga 3d"], [105.3, 165.7, 6, "100% Ga 3p", "DFT's"], [156.2, 87.9, 2, "99% Ga 3s", "DFT's"]], "BEB_cross_section_Å²": {"12 eV": 0.135, "15 eV": 0.829, "20 eV": 1.97, "30 eV": 3.38, "50 eV": 4.41, "70 eV": 4.57, "100 eV": 4.41, "200 eV": 3.59, "500 eV": 2.29, "1000 eV": 1.48}, "its_peak": {"eV": 69, "Å²": 4.57}, "BEB_rate_coefficient_for_Maxwellian_electrons_m³_per_s": {"kT = 2 eV": 1.1e-16, "kT = 3 eV": 1e-15, "kT = 5 eV": 6.8e-15, "kT = 10 eV": 3.4e-14}, "agreement": "Its first level, at 11.40 eV, is 1% above ωB97M-V's vertical ionisation energy without its spin–orbit shift. Its peak is 1% above that on Hartree–Fock's levels, and its rate at kT = 3 eV is 8% below theirs."}, "in_ωB97M-V": {"dipole_moment_D": 0.01, "mean_polarisability_Å³": 4.83}, "atoms_in_ωB97X-D3(BJ)_Å": "Ga 0.000 0.000 0.000; H 0.302 0.948 -1.208; H 1.114 -0.301 1.057; H -1.418 -0.642 0.154", "run_times": ["ωB97X-D3(BJ) relaxations of a neutral species, with its vibrations, and its single points in four functionals and with spin–orbit coupling, and its ions at that structure, its Hartree–Fock orbitals and its dipole in small fields, in PySCF (4 atoms): 46 s on 4 vCPUs (AMD EPYC).", "ωB97X-D3(BJ) single points of a neutral and its cation, with the neutral's Hartree–Fock orbitals and G0W0 levels, in PySCF (4 atoms): 13 s on 4 vCPUs (AMD EPYC)."]}